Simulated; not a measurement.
{"material": "GaAs₀.₃₁₂₅Sb₀.₆₈₇₅/Hg₀.₀₆₂₅Cd₀.₉₃₇₅Se on GaSb(110)", "family": "junctions between semiconductors of different families", "design": {"substrate": "GaSb", "face": "110", "first": "GaAs0.3125Sb0.6875", "second": "Hg0.0625Cd0.9375Se"}, "junction": "GaAs₀.₃₁₂₅Sb₀.₆₈₇₅/Hg₀.₀₆₂₅Cd₀.₉₃₇₅Se on GaSb(110)", "substrate": "GaSb", "face": "110", "method": "VASP. Each layer is strained to the substrate's lattice and relaxed in r²SCAN+rVV10. Its band edges are HSE06's, plus the shift that spin–orbit coupling gives the valence edge in r²SCAN. A superlattice of the two, relaxed in r²SCAN, lines them up. An alloy's conduction edge is the centre of its lowest unfolded valley. Its valence edge comes from the centre of its cell's three top levels, split again by the standard three-band formula, with its parents' calculated splitting under this strain and the cell's own strength of spin–orbit coupling.", "check_against_measurements": {"summary": "Against 14 measured junctions between families, the barrier for holes missed by 0.38 eV on average and by up to 0.75. Ten have germanium or its tin alloy as one side, six of them from one laboratory, and all ten steps came out too large in size. Only two join a III–V to a II–VI, and both came out about 0.2 eV too small. The other two, with silicon and copper chloride, came out 0.6 eV too small, and silicon-rich layers were left out of these rules after that was seen. Ten were measured on (001), where the offset depends on the interface's make-up, and all were calculated on (110). Barriers for electrons missed by 0.34 on average, their changes were no better than predicting none, and the gaps weren't scored.", "properties": {"barrier for holes": {"bar": "missed, with values 0.38 eV off on average against a bar of 0.34, though its error in a change is 0.17 where predicting no change has 0.49", "least_change_taken_as_resolved": "0.65 eV"}}, "failed": {"barrier for electrons": "an error in a change of 0.34 eV, against a bar of 0.17 and 0.33 for predicting no change"}}, "limits": "The atoms are at rest and the interfaces abrupt. Each layer is taken as coherent and uniform, whether or not it could be grown so. This method's gaps are mostly too small, by up to about 0.3 eV in cubic III–V compounds, 0.5 in cubic II–VI ones and 0.9 in ZnO, so it can close a narrow gap that is really open. Real interfaces between families mix and dope each other, which is left out. Against the centre of the top levels in cells of 256 atoms, in r²SCAN without spin–orbit coupling, an alloy's valence edge was mostly within 0.04 eV, but up to 0.12 too low in alloys of very unlike anions, whose highest, partly localised level lay up to 0.18 above it. The small cell also mixes the valleys, so the conduction edge can lie 0.3 eV above the cell's lowest level, and is then uncertain by about 0.1.", "definition": "A barrier is the step in energy that a carrier meets in passing from the first layer into the second, as the mean of the superlattice's two interfaces. For electrons it is the second layer's conduction edge less the first's, and for holes the first layer's valence edge less the second's.", "barriers_eV": {"HSE06": {"electrons": -0.237, "holes": 1.302}, "HSE06 with spin–orbit coupling": {"electrons": -0.237, "holes": 1.319}}, "alignment_as_calculated": "of type III (a broken gap), with electrons in the second layer and holes in the first, whose edges overlap by 0.06 eV (within the method's error of touching), though its smaller barrier is near enough to zero for the method's error to change the type", "first_layer": {"material": "GaAs0.3125Sb0.6875", "cell": "one special quasirandom structure of 32 atoms", "unstrained_a_by_Vegards_law_A": 5.966, "mean_strain_in_plane_percent": 2.4, "strain_along_growth_axis_percent": -1.05, "mean_tensile_stress_in_plane_GPa": 2.9, "mean_bond_lengths_A": {"Ga–As": 2.527, "Ga–Sb": 2.659}, "band_gap_eV": {"HSE06": 0.307, "HSE06 with spin–orbit coupling": 0.179}, "HSE06_valleys_above_conduction_edge_eV": {"Γ": [0.0], "L": [0.36, 0.36, 0.66, 0.67], "Δ": [1.01, 1.01, 1.04], "X": [1.09, 1.09, 1.02]}, "splitting_of_top_two_valence_bands_from_its_parents_under_this_strain_eV": 0.196, "small_cells_own_highest_level_above_the_valence_edge_eV": 0.016, "structure_before_relaxing": {"cell_A": [[8.639, 0.0, 0.0], [0.0, 12.218, 0.0], [0.0, 0.0, 8.318]], "symbols": ["Ga", "As", "Ga", "As", "Ga", "Sb", "Ga", "Sb", "Ga", "Sb", "Ga", "Sb", "Ga", "Sb", "Ga", "Sb", "Ga", "Sb", "Ga", "As", "Ga", "Sb", "Ga", "As", "Ga", "As", "Ga", "Sb", "Ga", "Sb", "Ga", "Sb"], "positions_A": [[0.0, 0.0, 1.04], [0.0, 1.527, 3.119], [2.16, 3.054, 3.119], [2.16, 4.582, 1.04], [0.0, 0.0, 5.199], [0.0, 1.527, 7.278], [2.16, 3.054, 7.278], [2.16, 4.582, 5.199], [0.0, 6.109, 1.04], [0.0, 7.636, 3.119], [2.16, 9.164, 3.119], [2.16, 10.691, 1.04], [0.0, 6.109, 5.199], [0.0, 7.636, 7.278], [2.16, 9.164, 7.278], [2.16, 10.691, 5.199], [4.32, 0.0, 1.04], [4.32, 1.527, 3.119], [6.48, 3.054, 3.119], [6.48, 4.582, 1.04], [4.32, 0.0, 5.199], [4.32, 1.527, 7.278], [6.48, 3.054, 7.278], [6.48, 4.582, 5.199], [4.32, 6.109, 1.04], [4.32, 7.636, 3.119], [6.48, 9.164, 3.119], [6.48, 10.691, 1.04], [4.32, 6.109, 5.199], [4.32, 7.636, 7.278], [6.48, 9.164, 7.278], [6.48, 10.691, 5.199]]}, "structure_after_relaxing": {"cell_A": [[8.639, 0.0, 0.0], [0.0, 12.218, 0.0], [0.0, 0.0, 8.348]], "symbols": ["Ga", "As", "Ga", "As", "Ga", "Sb", "Ga", "Sb", "Ga", "Sb", "Ga", "Sb", "Ga", "Sb", "Ga", "Sb", "Ga", "Sb", "Ga", "As", "Ga", "Sb", "Ga", "As", "Ga", "As", "Ga", "Sb", "Ga", "Sb", "Ga", "Sb"], "positions_A": [[-0.014, 0.078, 1.154], [-0.017, 1.622, 3.111], [2.067, 3.045, 3.045], [2.156, 4.587, 1.084], [0.001, 0.098, 5.103], [-0.012, 1.62, 7.319], [2.174, 3.145, 7.407], [2.155, 4.597, 5.193], [-0.001, 5.942, 1.051], [-0.014, 7.574, 3.116], [2.26, 9.018, 3.131], [2.159, 10.699, 1.078], [-0.101, 6.011, 5.214], [-0.017, 7.572, 7.32], [2.144, 9.126, 7.302], [2.16, 10.703, 5.18], [4.333, 0.005, 1.045], [4.329, 1.612, 3.113], [6.561, 3.124, 3.124], [6.486, 4.593, 1.073], [4.318, 0.031, 5.214], [4.335, 1.616, 7.322], [6.469, 3.217, 7.309], [6.479, 4.593, 5.186], [4.327, 6.007, 1.141], [4.341, 7.558, 3.115], [6.384, 9.039, 3.114], [6.482, 10.705, 1.08], [4.411, 6.074, 5.115], [4.339, 7.586, 7.314], [6.499, 9.151, 7.319], [6.48, 10.705, 5.18]]}}, "second_layer": {"material": "Hg0.0625Cd0.9375Se", "cell": "one special quasirandom structure of 32 atoms", "unstrained_a_by_Vegards_law_A": 6.118, "mean_strain_in_plane_percent": -0.15, "strain_along_growth_axis_percent": 0.15, "mean_tensile_stress_in_plane_GPa": -0.1, "mean_bond_lengths_A": {"Cd–Se": 2.647, "Hg–Se": 2.668}, "band_gap_eV": {"HSE06": 1.372, "HSE06 with spin–orbit coupling": 1.262}, "HSE06_valleys_above_conduction_edge_eV": {"Γ": [0.0], "L": [1.86, 1.86, 1.85, 1.85], "X": [2.57, 2.57, 2.57], "Δ": [2.67, 2.67, 2.67]}, "splitting_of_top_two_valence_bands_from_its_parents_under_this_strain_eV": 0.009, "small_cells_own_highest_level_above_the_valence_edge_eV": -0.001, "structure_before_relaxing": {"cell_A": [[8.639, 0.0, 0.0], [0.0, 12.218, 0.0], [0.0, 0.0, 8.66]], "symbols": ["Hg", "Se", "Cd", "Se", "Cd", "Se", "Cd", "Se", "Cd", "Se", "Cd", "Se", "Cd", "Se", "Cd", "Se", "Cd", "Se", "Cd", "Se", "Cd", "Se", "Cd", "Se", "Cd", "Se", "Cd", "Se", "Cd", "Se", "Cd", "Se"], "positions_A": [[0.0, 0.0, 1.082], [0.0, 1.527, 3.247], [2.16, 3.054, 3.247], [2.16, 4.582, 1.082], [0.0, 0.0, 5.412], [0.0, 1.527, 7.577], [2.16, 3.054, 7.577], [2.16, 4.582, 5.412], [0.0, 6.109, 1.082], [0.0, 7.636, 3.247], [2.16, 9.164, 3.247], [2.16, 10.691, 1.082], [0.0, 6.109, 5.412], [0.0, 7.636, 7.577], [2.16, 9.164, 7.577], [2.16, 10.691, 5.412], [4.32, 0.0, 1.082], [4.32, 1.527, 3.247], [6.48, 3.054, 3.247], [6.48, 4.582, 1.082], [4.32, 0.0, 5.412], [4.32, 1.527, 7.577], [6.48, 3.054, 7.577], [6.48, 4.582, 5.412], [4.32, 6.109, 1.082], [4.32, 7.636, 3.247], [6.48, 9.164, 3.247], [6.48, 10.691, 1.082], [4.32, 6.109, 5.412], [4.32, 7.636, 7.577], [6.48, 9.164, 7.577], [6.48, 10.691, 5.412]]}, "structure_after_relaxing": {"cell_A": [[8.639, 0.0, 0.0], [0.0, 12.218, 0.0], [0.0, 0.0, 8.666]], "symbols": ["Hg", "Se", "Cd", "Se", "Cd", "Se", "Cd", "Se", "Cd", "Se", "Cd", "Se", "Cd", "Se", "Cd", "Se", "Cd", "Se", "Cd", "Se", "Cd", "Se", "Cd", "Se", "Cd", "Se", "Cd", "Se", "Cd", "Se", "Cd", "Se"], "positions_A": [[0.0, 0.001, 1.083], [0.0, 1.539, 3.265], [2.164, 3.06, 3.25], [2.16, 4.581, 1.083], [-0.0, -0.004, 5.416], [0.0, 1.539, 7.567], [2.164, 3.06, 7.582], [2.16, 4.583, 5.416], [-0.0, 6.111, 1.083], [-0.0, 7.634, 3.25], [2.16, 9.161, 3.254], [2.176, 10.676, 1.083], [-0.0, 6.111, 5.416], [-0.0, 7.634, 7.582], [2.16, 9.161, 7.578], [2.161, 10.689, 5.416], [4.32, 0.007, 1.083], [4.32, 1.526, 3.25], [6.475, 3.06, 3.25], [6.479, 4.581, 1.083], [4.32, 0.002, 5.416], [4.32, 1.526, 7.582], [6.475, 3.06, 7.582], [6.479, 4.583, 5.416], [4.32, 6.11, 1.083], [4.32, 7.632, 3.25], [6.479, 9.161, 3.254], [6.464, 10.676, 1.083], [4.32, 6.111, 5.416], [4.32, 7.632, 7.582], [6.479, 9.161, 7.578], [6.479, 10.689, 5.416]]}}, "superlattice_before_relaxing": {"cell_A": [[8.639, 0.0, 0.0], [0.0, 12.218, 0.0], [0.0, 0.0, 34.028]], "symbols": ["Ga", "As", "Ga", "As", "Ga", "Sb", "Ga", "Sb", "Ga", "Sb", "Ga", "Sb", "Ga", "Sb", "Ga", "Sb", "Ga", "Sb", "Ga", "As", "Ga", "Sb", "Ga", "As", "Ga", "As", "Ga", "Sb", "Ga", "Sb", "Ga", "Sb", "Ga", "As", "Ga", "As", "Ga", "Sb", "Ga", "Sb", "Ga", "Sb", "Ga", "Sb", "Ga", "Sb", "Ga", "Sb", "Ga", "Sb", "Ga", "As", "Ga", "Sb", "Ga", "As", "Ga", "As", "Ga", "Sb", "Ga", "Sb", "Ga", "Sb", "Hg", "Se", "Cd", "Se", "Cd", "Se", "Cd", "Se", "Cd", "Se", "Cd", "Se", "Cd", "Se", "Cd", "Se", "Cd", "Se", "Cd", "Se", "Cd", "Se", "Cd", "Se", "Cd", "Se", "Cd", "Se", "Cd", "Se", "Cd", "Se", "Hg", "Se", "Cd", "Se", "Cd", "Se", "Cd", "Se", "Cd", "Se", "Cd", "Se", "Cd", "Se", "Cd", "Se", "Cd", "Se", "Cd", "Se", "Cd", "Se", "Cd", "Se", "Cd", "Se", "Cd", "Se", "Cd", "Se", "Cd", "Se"], "positions_A": [[8.625, 0.078, 1.154], [8.623, 1.622, 3.111], [2.067, 3.045, 3.045], [2.156, 4.587, 1.084], [0.001, 0.098, 5.103], [8.628, 1.62, 7.319], [2.174, 3.145, 7.407], [2.155, 4.597, 5.193], [8.638, 5.942, 1.051], [8.625, 7.574, 3.116], [2.26, 9.018, 3.131], [2.159, 10.699, 1.078], [8.538, 6.011, 5.214], [8.623, 7.572, 7.32], [2.144, 9.126, 7.302], [2.16, 10.703, 5.18], [4.333, 0.005, 1.045], [4.329, 1.612, 3.113], [6.561, 3.124, 3.124], [6.486, 4.593, 1.073], [4.318, 0.031, 5.214], [4.335, 1.616, 7.322], [6.469, 3.217, 7.309], [6.479, 4.593, 5.186], [4.327, 6.007, 1.141], [4.341, 7.558, 3.115], [6.384, 9.039, 3.114], [6.482, 10.705, 1.08], [4.411, 6.074, 5.115], [4.339, 7.586, 7.314], [6.499, 9.151, 7.319], [6.48, 10.705, 5.18], [8.625, 0.078, 9.503], [8.623, 1.622, 11.46], [2.067, 3.045, 11.394], [2.156, 4.587, 9.433], [0.001, 0.098, 13.451], [8.628, 1.62, 15.667], [2.174, 3.145, 15.755], [2.155, 4.597, 13.542], [8.638, 5.942, 9.399], [8.625, 7.574, 11.465], [2.26, 9.018, 11.479], [2.159, 10.699, 9.426], [8.538, 6.011, 13.562], [8.623, 7.572, 15.669], [2.144, 9.126, 15.65], [2.16, 10.703, 13.529], [4.333, 0.005, 9.393], [4.329, 1.612, 11.461], [6.561, 3.124, 11.472], [6.486, 4.593, 9.421], [4.318, 0.031, 13.562], [4.335, 1.616, 15.67], [6.469, 3.217, 15.658], [6.479, 4.593, 13.535], [4.327, 6.007, 9.489], [4.341, 7.558, 11.464], [6.384, 9.039, 11.463], [6.482, 10.705, 9.428], [4.411, 6.074, 13.464], [4.339, 7.586, 15.663], [6.499, 9.151, 15.667], [6.48, 10.705, 13.528], [-0.0, 0.001, 17.78], [-0.0, 1.539, 19.962], [2.164, 3.06, 19.947], [2.16, 4.581, 17.78], [-0.0, 12.214, 22.113], [-0.0, 1.539, 24.264], [2.164, 3.06, 24.279], [2.16, 4.583, 22.113], [-0.0, 6.111, 17.78], [-0.0, 7.634, 19.947], [2.16, 9.161, 19.951], [2.176, 10.676, 17.78], [-0.0, 6.111, 22.113], [-0.0, 7.634, 24.279], [2.16, 9.161, 24.275], [2.161, 10.689, 22.113], [4.32, 0.007, 17.78], [4.32, 1.526, 19.947], [6.475, 3.06, 19.947], [6.479, 4.581, 17.78], [4.32, 0.002, 22.113], [4.32, 1.526, 24.278], [6.475, 3.06, 24.279], [6.479, 4.583, 22.113], [4.32, 6.11, 17.78], [4.32, 7.632, 19.947], [6.479, 9.161, 19.951], [6.464, 10.676, 17.78], [4.32, 6.111, 22.113], [4.32, 7.632, 24.279], [6.479, 9.161, 24.275], [6.479, 10.689, 22.113], [-0.0, 0.001, 26.445], [-0.0, 1.539, 28.627], [2.164, 3.06, 28.612], [2.16, 4.581, 26.446], [-0.0, 12.214, 30.778], [-0.0, 1.539, 32.929], [2.164, 3.06, 32.945], [2.16, 4.583, 30.778], [-0.0, 6.111, 26.446], [-0.0, 7.634, 28.612], [2.16, 9.161, 28.616], [2.176, 10.676, 26.446], [-0.0, 6.111, 30.778], [-0.0, 7.634, 32.945], [2.16, 9.161, 32.94], [2.161, 10.689, 30.778], [4.32, 0.007, 26.446], [4.32, 1.526, 28.613], [6.475, 3.06, 28.612], [6.479, 4.581, 26.446], [4.32, 0.002, 30.778], [4.32, 1.526, 32.944], [6.475, 3.06, 32.945], [6.479, 4.583, 30.778], [4.32, 6.11, 26.446], [4.32, 7.632, 28.612], [6.479, 9.161, 28.616], [6.464, 10.676, 26.446], [4.32, 6.111, 30.778], [4.32, 7.632, 32.944], [6.479, 9.161, 32.94], [6.479, 10.689, 30.778]]}, "superlattice_after_relaxing": {"cell_A": [[8.639, 0.0, 0.0], [0.0, 12.218, 0.0], [0.0, 0.0, 34.028]], "symbols": ["Ga", "As", "Ga", "As", "Ga", "Sb", "Ga", "Sb", "Ga", "Sb", "Ga", "Sb", "Ga", "Sb", "Ga", "Sb", "Ga", "Sb", "Ga", "As", "Ga", "Sb", "Ga", "As", "Ga", "As", "Ga", "Sb", "Ga", "Sb", "Ga", "Sb", "Ga", "As", "Ga", "As", "Ga", "Sb", "Ga", "Sb", "Ga", "Sb", "Ga", "Sb", "Ga", "Sb", "Ga", "Sb", "Ga", "Sb", "Ga", "As", "Ga", "Sb", "Ga", "As", "Ga", "As", "Ga", "Sb", "Ga", "Sb", "Ga", "Sb", "Hg", "Se", "Cd", "Se", "Cd", "Se", "Cd", "Se", "Cd", "Se", "Cd", "Se", "Cd", "Se", "Cd", "Se", "Cd", "Se", "Cd", "Se", "Cd", "Se", "Cd", "Se", "Cd", "Se", "Cd", "Se", "Cd", "Se", "Cd", "Se", "Hg", "Se", "Cd", "Se", "Cd", "Se", "Cd", "Se", "Cd", "Se", "Cd", "Se", "Cd", "Se", "Cd", "Se", "Cd", "Se", "Cd", "Se", "Cd", "Se", "Cd", "Se", "Cd", "Se", "Cd", "Se", "Cd", "Se", "Cd", "Se"], "positions_A": [[8.631, 0.174, 1.18], [8.621, 1.802, 3.073], [2.067, 3.229, 3.054], [2.156, 4.747, 1.108], [0.001, 0.271, 5.056], [8.629, 1.798, 7.265], [2.172, 3.326, 7.39], [2.154, 4.784, 5.19], [8.642, 6.065, 1.06], [8.624, 7.787, 3.055], [2.27, 9.216, 3.114], [2.16, 10.844, 1.04], [8.535, 6.204, 5.155], [8.623, 7.757, 7.279], [2.143, 9.31, 7.298], [2.162, 10.882, 5.174], [4.327, 0.127, 1.002], [4.333, 1.797, 3.038], [6.562, 3.311, 3.163], [6.486, 4.753, 1.155], [4.318, 0.212, 5.147], [4.332, 1.795, 7.269], [6.47, 3.392, 7.303], [6.48, 4.777, 5.202], [4.321, 6.109, 1.187], [4.344, 7.753, 3.079], [6.376, 9.252, 3.076], [6.481, 10.845, 0.996], [4.414, 6.256, 5.081], [4.34, 7.776, 7.274], [6.5, 9.338, 7.314], [6.479, 10.885, 5.167], [8.627, 0.255, 9.436], [8.625, 1.812, 11.376], [2.068, 3.244, 11.376], [2.156, 4.773, 9.409], [0.002, 0.249, 13.315], [8.632, 1.776, 15.473], [2.209, 3.201, 15.623], [2.159, 4.804, 13.528], [8.639, 6.127, 9.364], [8.627, 7.744, 11.444], [2.264, 9.188, 11.49], [2.159, 10.876, 9.428], [8.534, 6.221, 13.575], [8.614, 7.771, 15.692], [2.147, 9.269, 15.638], [2.163, 10.888, 13.536], [4.329, 0.188, 9.351], [4.325, 1.801, 11.419], [6.56, 3.308, 11.427], [6.486, 4.781, 9.393], [4.318, 0.213, 13.512], [4.346, 1.687, 15.676], [6.442, 3.274, 15.483], [6.478, 4.787, 13.488], [4.327, 6.191, 9.434], [4.343, 7.735, 11.41], [6.385, 9.211, 11.477], [6.48, 10.886, 9.433], [4.419, 6.279, 13.419], [4.344, 7.785, 15.592], [6.492, 9.319, 15.679], [6.478, 10.894, 13.541], [-0.013, 0.051, 17.546], [-0.003, 1.323, 19.966], [2.151, 2.843, 19.953], [2.164, 4.424, 17.779], [-0.003, 12.038, 22.143], [-0.003, 1.351, 24.306], [2.161, 2.878, 24.294], [2.162, 4.384, 22.115], [-0.001, 6.01, 17.813], [0.004, 7.439, 20.042], [2.154, 8.98, 19.934], [2.14, 10.541, 17.758], [-0.003, 5.902, 22.191], [-0.002, 7.443, 24.333], [2.159, 8.976, 24.272], [2.158, 10.502, 22.108], [4.323, -0.109, 17.789], [4.32, 1.334, 20.017], [6.486, 2.85, 19.895], [6.479, 4.427, 17.698], [4.321, -0.188, 22.18], [4.321, 1.349, 24.326], [6.478, 2.887, 24.276], [6.475, 4.377, 22.08], [4.323, 6.035, 17.741], [4.313, 7.441, 19.995], [6.482, 8.957, 19.962], [6.493, 10.546, 17.81], [4.32, 5.918, 22.162], [4.319, 7.436, 24.33], [6.478, 8.974, 24.28], [6.48, 10.499, 22.119], [-0.001, -0.166, 26.509], [-0.002, 1.336, 28.721], [2.164, 2.857, 28.626], [2.161, 4.389, 26.471], [-0.001, 12.048, 30.914], [0.003, 1.452, 33.075], [2.167, 3.074, 33.113], [2.166, 4.377, 30.79], [-0.002, 5.918, 26.493], [-0.001, 7.45, 28.651], [2.159, 8.984, 28.608], [2.174, 10.495, 26.444], [-0.002, 5.878, 30.773], [0.005, 7.374, 32.98], [2.146, 9.01, 32.989], [2.154, 10.495, 30.781], [4.32, -0.173, 26.487], [4.322, 1.327, 28.661], [6.476, 2.866, 28.642], [6.477, 4.384, 26.47], [4.32, -0.193, 30.832], [4.318, 1.452, 32.951], [6.474, 3.068, 33.16], [6.473, 4.369, 30.824], [4.32, 5.928, 26.512], [4.32, 7.444, 28.691], [6.479, 8.984, 28.604], [6.465, 10.496, 26.446], [4.322, 5.905, 30.851], [4.318, 7.398, 33.082], [6.496, 8.991, 32.968], [6.486, 10.495, 30.775]]}, "run_times": ["r²SCAN+rVV10 relaxation of a strained layer in VASP, 2 runs (32 atoms): 1,670 to 2,398 s each on 16 vCPUs (AMD EPYC).", "r²SCAN and HSE06 levels of a strained layer in VASP, 2 runs (32 atoms): 1,742 to 4,151 s each on 16 vCPUs (AMD EPYC, Intel Xeon).", "r²SCAN levels of a strained layer, without and with spin–orbit coupling, in VASP, 2 runs (32 atoms): 1,560 to 1,912 s each on 16 vCPUs (AMD EPYC).", "r²SCAN relaxation of the superlattice in VASP (128 atoms): 3,937 s on 60 vCPUs (AMD EPYC)."]}